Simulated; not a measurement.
{"formula": "CaAu2O4", "space_group": "I4_1/a", "property": "Seebeck coefficient against doping and temperature", "of": {"carriers": "holes"}, "method": {"name": "Boltzmann equation at a constant relaxation time, on HSE06's bands with spin–orbit coupling", "program": "The DFT code and BoltzTraP2 26.3.1", "known_error": "In our only tests with gaps over 1 eV in r²SCAN, on three oxides and TiCoSb, whose gaps reach 2.2 eV, it fell short of all 14 measured coefficients, typically by a third. Our tests had bands that were fitted to HSE06's levels at fewer k-points."}, "notes": ["Each mass is that of one parabolic band with as many holes and the same conductivity or Seebeck coefficient.", "The values without an axis are for grains of all orientations side by side.", "While one sign of carrier conducts, the coefficient depends on how the relaxation time changes with energy, and not on its length. The second set of values has scattering in proportion to the density of states, which in doped crystals missed measurements by more, nearly always falling short, and sometimes had the wrong sign.", "Doping only moves the Fermi level in the static crystal's bands, which is crude at 10²¹ per cm³. Phonon drag and polarons are left out, and whether the crystal can be so doped or so heated isn't calculated.", "The remaining notes are on the crystal's structure and ground state.", "The measured crystal that matches it was made under high pressure, and may be only metastable at normal pressure.", "In our tests on compounds of Rh, Ir, Pd, Pt or Au with oxygen or a halogen, the gap in r²SCAN was typically 30 to 50% narrower than HSE06's, which may itself be too wide.", "With spin–orbit coupling a gap in r²SCAN is usually too narrow, so it needn't be nearer the real one than the gap without."], "caution": "Some of these results are doubtful; see the notes after them.", "values": {"net_doping_per_cm3": [1e+18, 1e+19, 1e+20, 1e+21], "seebeck_coefficient_microvolt_per_K": {"300 K": [638, 440, 248, 100], "600 K": [763, 565, 369, 192], "900 K": [831, 632, 435, 245]}, "seebeck_coefficient_with_scattering_by_density_of_states_microvolt_per_K": {"300 K": [575, 377, 185, 21], "600 K": [677, 479, 282, 99], "900 K": [746, 548, 351, 161]}, "seebeck_coefficient_by_axis_microvolt_per_K": {"a": {"300 K": [637, 439, 247, 96], "600 K": [760, 562, 366, 189], "900 K": [829, 630, 433, 243]}, "c": {"300 K": [null, null, 256, 116], "600 K": [774, 576, 380, 201], "900 K": [839, 640, 443, 252]}}, "conductivity_over_relaxation_time_1e18_per_ohm_m_s": {"300 K": [0.015, 0.15, 1.4, 11], "600 K": [0.0089, 0.089, 0.87, 7.3], "900 K": [0.0061, 0.061, 0.6, 5.5]}, "conductivity_over_relaxation_time_by_axis_1e18_per_ohm_m_s": {"a": {"300 K": [0.018, 0.18, 1.8, 13], "600 K": [0.011, 0.11, 1.1, 8.8], "900 K": [0.0073, 0.073, 0.72, 6.6]}, "c": {"300 K": [null, null, 0.75, 6.1], "600 K": [0.0051, 0.051, 0.5, 4.4], "900 K": [0.0036, 0.036, 0.36, 3.3]}}, "fermi_level_below_the_valence_band_top_eV": {"300 K": [-0.13, -0.07, 0.0, 0.09], "600 K": [-0.33, -0.21, -0.09, 0.04], "900 K": [-0.57, -0.39, -0.21, -0.03]}, "conductivity_mass_in_electron_masses": {"300 K": [1.9, 1.9, 2.0, 2.6], "600 K": [3.2, 3.2, 3.2, 3.8], "900 K": [4.6, 4.6, 4.7, 5.1]}, "seebeck_mass_in_electron_masses": {"300 K": [3.1, 3.1, 3.1, 3.6], "600 K": [4.0, 4.0, 4.1, 4.5], "900 K": [4.5, 4.5, 4.6, 4.7]}, "highest_power_factor_over_relaxation_time_1e10_W_per_m_K2_s": {"300 K": 11, "600 K": 27, "900 K": 33}, "doping_at_that_power_factor_per_cm3": {"300 K": 5e+20, "600 K": 1e+21, "900 K": 1e+21}, "seebeck_coefficient_at_that_power_factor_microvolt_per_K": {"300 K": 139, "600 K": 192, "900 K": 245}, "gap_of_these_bands_eV": 3.18}, "structure": {"origin_choice": 2, "cell": {"a": 6.012, "c": 10.07}, "sites": [["Ca", "4a", 0, 0.25, 0.125], ["Au", "8d", 0, 0, 0.5], ["O", "16f", 0.1564, 0.0445, 0.3256]], "relaxed_in": "r²SCAN", "starting_structure": "a measured one from the Crystallography Open Database"}, "ground_state": {"method": "r²SCAN", "program": "dft", "energy_above_hull_meV_per_atom": 0, "magnetic_order": "none"}, "notes_on_the_results": {"notes": ["HSE06's levels were calculated at every k-point. A rough fit to them, from r²SCAN's bands, served only to choose the first of those k-points.", "The bands have a gap of 3.18 eV, against a gap of 1.89 eV in r²SCAN with spin–orbit coupling.", "Within 0.3 eV of their top, the valence bands have maxima at Γ (one valley, shared by 2 bands), at the zone-boundary point k = (0.5, 0.5, 0) (2 valleys, 0.26 eV lower) and at Γ (one valley, 0.26 eV lower). Here k is in the reciprocal axes of the conventional cell. Valleys with a barrier of under 15 meV between them count as one. Where two bands cross, the interpolation can make the crossing look like a valley.", "The sums count the calculated bands' states within 1.2 eV of the band edges, with BoltzTraP2's limit on the Fermi function's argument (fd._FD_XMAX) set to 60. For the second set, our script finds the mean squared velocity at each energy in bins of 0.005 meV, on up to eight randomly shifted k-meshes.", "BoltzTraP2 interpolated the bands from 110 k-points that symmetry leaves distinct, and misses further points near the edges by about 1 meV. As a check, the sums were repeated with those further points in the interpolation, with other random shifts. That changes the given tables of Seebeck coefficients and conductivities by 8% or less, with a coefficient's size taken as at least 86 μV/K and at most 500. Any that it changes by over 10%, or doesn't give, is null, as is an axis's coefficient wherever its conductivity is. So is any mass or power factor that rests on one, or itself changes by over 10%, or whose best doping isn't settled.", "The highest power factor is sought among the dopings of 10¹⁷ to 10²¹ per cm³ that give the coefficient the carriers' own sign, and leave the Fermi level within 0.5 eV of the gap. At 600 and 900 K it is still rising at one of those limits."]}, "run_times": {"this_property": ["r²SCAN+SOC single point with band energies, 5 runs (14 atoms, 4×4×4 k-mesh): from 12 s (bands at 6 k-points) to 41 s (bands at 53 k-points) on 16 vCPUs (Intel Xeon), summing to 1.9 min.", "Gaussian-process model of a hybrid's correction to the bands, 4 runs: 1 s each on 4 vCPUs (AMD EPYC), summing to 4 s.", "HSE06+SOC single point with band energies, 4 runs (14 atoms, 3×3×3 k-mesh, light settings): from 2.1 min to 2.5 min (both of those: bands at 9 k-points) on 16 vCPUs (Intel Xeon), summing to 9.2 min.", "HSE06+SOC single point with band energies, 2 runs (14 atoms, 3×3×3 k-mesh, bands at 76 k-points, light settings): 7.0 to 13 min each on 16 vCPUs (Intel Xeon).", "BoltzTraP2, band interpolation and Boltzmann transport, 2 runs (14 atoms, 14 bands): 38 s (110 irreducible k-points) and 39 s (134 irreducible k-points) on 4 vCPUs (AMD EPYC).", "BoltzTraP2, band interpolation and search for valleys (14 atoms, 14 bands, 110 irreducible k-points): 3 s on 4 vCPUs (AMD EPYC).", "Together these used 8.3 vCPU-hours."]}}